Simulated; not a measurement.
{"material": "Hf0.5Zr0.5O2 with Ga on 6.25% of the cation sites and compensating vacancies on 1.56% of the O sites, stress-free", "wanted": "its permittivity, stiffness and piezoelectric constants", "series": ["Hf0.5Zr0.5O2 with 2 X on cation sites and 1 anion vacancy, in a cell of 32 formula units, stress-free: the element X changes", "Fluorite oxides with 2 Ga on cation sites and 1 anion vacancy, in a cell of 32 formula units, stress-free: the host changes", "Hf0.5Zr0.5O2 with 2n Ga on cation sites and n anion vacancies, in a cell of 32 formula units, stress-free: the number n changes"], "method": "Plane-wave PAW DFT in our DFT code, at 0 K, in a neutral periodic cell of 32 formula units, Hf15Zr15Ga2O63, with a smooth cutoff centred at 570 eV (510 in HSE06). Structures were searched with the learned potential PET-MAD, and relaxed on the forces of r²SCAN+rVV10. The cations are in one fixed quasi-random arrangement. Vacancies and guest anions are on the lowest sites that a search of each stress-free phase found. The search for the tetragonal phase leans against forms in which Hf and Zr lose their eighth bond, so such a form can lie lower. The cell's edges are relaxed and its angles held, but for the monoclinic one. Values in r²SCAN, PBEsol, LDA and HSE06 are each relaxed again in that functional, on its own lattice. Gaps are between the last filled and the first empty level on four k-points that include Γ, after a search for lower electronic states. Optical permittivities and Born charges are by perturbation theory, on k-points that our DFT code refines. The ions' harmonic response, the stiffness and the Berry phases are by finite differences on the k-point (¼, ¼, ¼), and in HSE06 on those four points.", "definitions": "Permittivities are relative and at fixed strain, stiffnesses are at fixed field, and piezoelectric constants are the proper ones. All are those of one domain, with no part from moving walls, hopping defects or a change of phase. Axes 1, 2 and 3 are x, y and z, which lie along or near each cell's a, b and c. In the polar phase a is the long axis, and c points along the polarisation as counted from the fluorite structure. The tetragonal phase has a cell like the fluorite's, and its fourfold axis is that of its largest shift, which is usually a. d33f is along c, with the plane across it clamped. A mean is a third of the trace. The effective polar frequency is that at which one vibration with all the Born charges' strength would give the ions' part of the permittivity. The shifts are means along axis 3, for a field or a strain along it, and linearity is tested only there. Coordinations are Hoppe's effective ones.", "known_errors": ["Mean errors of r²SCAN+rVV10 against measurements at room temperature, with marks that were set beforehand: monoclinic and polar fluorites' static permittivity, 17% on 4 values (mark 25%); bulk yttria-stabilised zirconia's static permittivity, 21% on 4 values (mark 20%) and 44% on 1 change with doping, which misses; doped tetragonal and cubic films' static permittivity, 41% on 6 values (mark 25%), which misses; yttria-stabilised zirconia's optical permittivity, 9% on 1 value (mark 10%).", "For HfO2 and its alloys alone, the sizes were off by these amounts: static permittivity −31 to +145% (8 values).", "For ZrO2 and its alloys alone, the sizes were off by these amounts: static permittivity −11 to +27% (6 values); optical permittivity +9% (1 value).", "Laboratories differ by up to about half on these permittivities. Stiffnesses, piezoelectric constants, strained films and uncompensated vacancies weren't checked against measurements.", "Against denser k-meshes, in one or two doped cells, the semilocal permittivities, stiffnesses and e33 moved by 0.2% at most, and the shears' e by under 2%, but the one k-point splits tetragonal HfO2's two equal principal values by up to 6%.", "In 16 polar cells VASP, along our DFT code's patterns of shifts, differed on average by 2.9% in the ions' part of ε33, 3.7% in e33 and 0.6% in C33.", "In 3 doped hafnias, the standard deviation between two or three quasi-random arrangements was 0 to 2% in the monoclinic phase's mean static permittivity, 1 to 5% in the polar one's, 18 to 39% in the tetragonal one's and 7 to 43% in e33.", "In 5 doped zirconias, the standard deviation between two or three quasi-random arrangements was 0 to 1% in the monoclinic phase's mean static permittivity, 1 to 10% in the polar one's, 2 to 7% in the tetragonal one's and 3 to 32% in e33."], "doubts": ["Some of these results are doubtful; see the notes after them."], "phases": {"polar orthorhombic (Pca2₁)": {"mean_static_permittivity": {"r²SCAN+rVV10": 24.6, "r²SCAN": 25.3, "PBEsol": 25.9, "LDA": 24.8, "HSE06": 24.3}, "static_permittivity_11_22_33": {"r²SCAN+rVV10": [20.2, 25.2, 28.3], "r²SCAN": [20.6, 26.4, 28.9], "PBEsol": [21.5, 27.0, 29.2], "LDA": [20.5, 25.5, 28.5], "HSE06": [19.8, 25.3, 27.8]}, "mean_optical_permittivity": {"r²SCAN+rVV10": 4.83, "r²SCAN": 4.81, "PBEsol": 5.26, "LDA": 5.26, "HSE06": 4.49}, "e33_C_per_m2": {"r²SCAN+rVV10": -1.24, "r²SCAN": -1.14, "PBEsol": -1.18, "LDA": -1.24, "HSE06": -1.14}, "e31_C_per_m2": {"r²SCAN+rVV10": -1.51, "r²SCAN": -1.86, "PBEsol": -1.39, "LDA": -0.78, "HSE06": -1.91}, "e32_C_per_m2": {"r²SCAN+rVV10": -1.61, "r²SCAN": -1.61, "PBEsol": -1.53, "LDA": -1.42, "HSE06": -1.54}, "e15_C_per_m2": {"r²SCAN+rVV10": -0.23, "r²SCAN": -0.31, "PBEsol": -0.24, "LDA": -0.12, "HSE06": -0.33}, "e24_C_per_m2": {"r²SCAN+rVV10": 0.89, "r²SCAN": 0.88, "PBEsol": 0.92, "LDA": 1.0, "HSE06": 0.78}, "d33_pm_per_V": {"r²SCAN+rVV10": -1.5, "r²SCAN": -1.0, "PBEsol": -1.4, "LDA": -2.0, "HSE06": -1.0}, "d31_pm_per_V": {"r²SCAN+rVV10": -3.0, "r²SCAN": -4.8, "PBEsol": -2.8, "LDA": -0.3, "HSE06": -5.2}, "d32_pm_per_V": {"r²SCAN+rVV10": -2.7, "r²SCAN": -2.5, "PBEsol": -2.8, "LDA": -2.9, "HSE06": -2.2}, "d15_pm_per_V": {"r²SCAN+rVV10": -3.3, "r²SCAN": -4.9, "PBEsol": -3.7, "LDA": -1.5, "HSE06": -5.5}, "d24_pm_per_V": {"r²SCAN+rVV10": 12.0, "r²SCAN": 12.0, "PBEsol": 13.5, "LDA": 14.1, "HSE06": 10.1}, "d33f_pm_per_V": {"r²SCAN+rVV10": -3.2, "r²SCAN": -2.96, "PBEsol": -3.17, "LDA": -3.18, "HSE06": -2.9}, "C11_C22_C33_GPa": {"r²SCAN+rVV10": [338, 392, 397], "r²SCAN": [314, 387, 395], "PBEsol": [328, 375, 380], "LDA": [362, 398, 399], "HSE06": [309, 395, 402]}, "C23_C13_C12_GPa": {"r²SCAN+rVV10": [133, 104, 134], "r²SCAN": [130, 95, 122], "PBEsol": [129, 104, 132], "LDA": [139, 121, 153], "HSE06": [131, 90, 119]}, "C44_C55_C66_GPa": {"r²SCAN+rVV10": [76, 69, 107], "r²SCAN": [75, 62, 101], "PBEsol": [70, 65, 102], "LDA": [73, 71, 111], "HSE06": [78, 60, 101]}, "Hill_bulk_and_shear_moduli_GPa": {"r²SCAN+rVV10": [206, 97], "r²SCAN": [197, 93], "PBEsol": [200, 91], "LDA": [220, 97], "HSE06": [196, 94]}, "gap_eV": {"r²SCAN+rVV10": 4.02, "r²SCAN": 4.04, "PBEsol": 3.57, "LDA": 3.59, "HSE06": 5.19}, "lattice_constants_A": {"r²SCAN+rVV10": [5.243, 5.027, 5.06], "r²SCAN": [5.264, 5.038, 5.074], "PBEsol": [5.235, 5.023, 5.054], "LDA": [5.185, 4.986, 5.013], "HSE06": [5.256, 5.033, 5.068]}, "what_explains_them_in_r²SCAN+rVV10": {"volume_per_cation_site_A3": 33.34, "density_g_per_cm3": 8.082, "by_element": {"Ga": {"coordination": 4.9, "bond_A": 1.963, "bader_charge_e": 2.01, "mean_born_charge_e": 3.49, "shift_against_O_pm_per_MV_per_cm": 0.97, "shift_against_O_pm_per_percent_of_strain": -1.45}, "Hf": {"coordination": 6.7, "bond_A": 2.128, "bader_charge_e": 2.73, "mean_born_charge_e": 5.21, "shift_against_O_pm_per_MV_per_cm": 0.98, "shift_against_O_pm_per_percent_of_strain": -0.85}, "Zr": {"coordination": 6.5, "bond_A": 2.136, "bader_charge_e": 2.69, "mean_born_charge_e": 5.3, "shift_against_O_pm_per_MV_per_cm": 1.02, "shift_against_O_pm_per_percent_of_strain": -0.96}, "O": {"coordination": 3.3, "bond_A": 2.121, "bader_charge_e": -1.35, "mean_born_charge_e": -2.61}}, "largest_shear_stress_that_the_held_shape_leaves_GPa": 0.4, "anions'_mean_polar_shift_A": 0.246, "vacancies'_and_guest_anions'_sites": [{"what": "anion vacancy", "bonded_sites": ["Ga", "Zr", "Zr"], "nearest_dopant_A": 2.1}], "effective_polar_frequency_per_cm": 291, "ions'_part_of_the_permittivity_33": {"linear": 23.5, "between fields of ±1 MV/cm": 23.6}, "with_the_ions_clamped": {"e33_C_per_m2": 0.58, "C33_GPa": 443}, "ions'_part_of_e33_C_per_m2": {"linear": -1.82, "between strains of ±0.5%": -1.82}}}, "tetragonal (P4₂/nmc)": {"mean_static_permittivity": {"r²SCAN+rVV10": 54.2, "r²SCAN": 41.8, "PBEsol": 54.4, "LDA": 39.5, "HSE06": 42.9}, "static_permittivity's_principal_values": {"r²SCAN+rVV10": [18.7, 61.0, 83.0], "r²SCAN": [19.1, 46.1, 60.2], "PBEsol": [20.0, 62.5, 80.7], "LDA": [20.1, 46.2, 52.3], "HSE06": [19.3, 45.9, 63.5]}, "mean_optical_permittivity": {"r²SCAN+rVV10": 4.87, "r²SCAN": 4.82, "PBEsol": 5.31, "LDA": 5.33, "HSE06": 4.52}, "Hill_bulk_and_shear_moduli_GPa": {"r²SCAN+rVV10": [161, 52]}, "gap_eV": {"r²SCAN+rVV10": 4.68, "r²SCAN": 4.65, "PBEsol": 4.16, "LDA": 4.14, "HSE06": 5.79}, "lattice_constants_A": {"r²SCAN+rVV10": [5.179, 5.054, 5.055], "r²SCAN": [5.206, 5.067, 5.078], "PBEsol": [5.162, 5.048, 5.049], "LDA": [5.095, 5.008, 5.011], "HSE06": [5.189, 5.062, 5.068]}, "share_of_Hf_and_Zr_with_eight_bonds_of_those_that_vacancies_allow": {"r²SCAN+rVV10": 0.95, "r²SCAN": 0.57, "PBEsol": 0.95, "LDA": 1.0, "HSE06": 0.69}, "what_explains_them_in_r²SCAN+rVV10": {"volume_per_cation_site_A3": 33.07, "density_g_per_cm3": 8.148, "by_element": {"Ga": {"coordination": 4.0, "bond_A": 1.891, "bader_charge_e": 1.99, "mean_born_charge_e": 3.3, "shift_against_O_pm_per_MV_per_cm": 2.09}, "Hf": {"coordination": 6.4, "bond_A": 2.127, "bader_charge_e": 2.73, "mean_born_charge_e": 5.24, "shift_against_O_pm_per_MV_per_cm": 3.55}, "Zr": {"coordination": 6.6, "bond_A": 2.149, "bader_charge_e": 2.7, "mean_born_charge_e": 5.37, "shift_against_O_pm_per_MV_per_cm": 3.66}, "O": {"coordination": 3.2, "bond_A": 2.12, "bader_charge_e": -1.36, "mean_born_charge_e": -2.63}}, "largest_shear_stress_that_the_held_shape_leaves_GPa": 0.4, "anions'_mean_tetragonal_shift_along_a_b_c_A": [0.28, 0.0, 0.05], "vacancies'_and_guest_anions'_sites": [{"what": "anion vacancy", "bonded_sites": ["Ga", "Hf", "Hf", "Hf"], "nearest_dopant_A": 2.4}], "effective_polar_frequency_per_cm": 185, "ions'_part_of_the_permittivity_33": {"linear": 68.8, "between fields of ±1 MV/cm": 85.5}}}, "monoclinic (P2₁/c)": {"mean_static_permittivity": {"r²SCAN+rVV10": 18.4, "r²SCAN": 18.6, "PBEsol": 19.3, "LDA": 18.4, "HSE06": 17.9}, "static_permittivity's_principal_values": {"r²SCAN+rVV10": [15.5, 19.2, 20.5], "r²SCAN": [15.7, 19.3, 20.9], "PBEsol": [16.2, 20.0, 21.6], "LDA": [15.4, 19.2, 20.6], "HSE06": [15.4, 18.4, 20.0]}, "mean_optical_permittivity": {"r²SCAN+rVV10": 4.67, "r²SCAN": 4.63, "PBEsol": 5.06, "LDA": 5.08, "HSE06": 4.33}, "Hill_bulk_and_shear_moduli_GPa": {"r²SCAN+rVV10": [181, 89]}, "gap_eV": {"r²SCAN+rVV10": 4.21, "r²SCAN": 4.25, "PBEsol": 3.67, "LDA": 3.67, "HSE06": 5.42}, "lattice_constants_A": {"r²SCAN+rVV10": [5.29, 5.114, 5.169], "r²SCAN": [5.32, 5.135, 5.17], "PBEsol": [5.29, 5.114, 5.162], "LDA": [5.233, 5.068, 5.13], "HSE06": [5.317, 5.137, 5.157]}, "what_explains_them_in_r²SCAN+rVV10": {"angles_deg": [90.0, 90.0, 99.2], "volume_per_cation_site_A3": 34.51, "density_g_per_cm3": 7.808, "by_element": {"Ga": {"coordination": 5.2, "bond_A": 1.988, "bader_charge_e": 2.0, "mean_born_charge_e": 3.49, "shift_against_O_pm_per_MV_per_cm": 0.79}, "Hf": {"coordination": 6.6, "bond_A": 2.123, "bader_charge_e": 2.72, "mean_born_charge_e": 5.13, "shift_against_O_pm_per_MV_per_cm": 0.52}, "Zr": {"coordination": 6.6, "bond_A": 2.131, "bader_charge_e": 2.68, "mean_born_charge_e": 5.23, "shift_against_O_pm_per_MV_per_cm": 0.55}, "O": {"coordination": 3.4, "bond_A": 2.12, "bader_charge_e": -1.35, "mean_born_charge_e": -2.58}}, "largest_shear_stress_that_the_held_shape_leaves_GPa": 0.6, "vacancies'_and_guest_anions'_sites": [{"what": "anion vacancy", "bonded_sites": ["Ga", "Hf", "Zr"], "nearest_dopant_A": 2.1}], "effective_polar_frequency_per_cm": 343, "ions'_part_of_the_permittivity_33": {"linear": 14.3, "between fields of ±1 MV/cm": 14.4}}}}, "changes": {"from": "Hf0.5Zr0.5O2, stress-free", "the polar phase's mean static permittivity": {"r²SCAN+rVV10": 1.7, "r²SCAN": 1.7, "PBEsol": 1.7, "LDA": 2.1, "HSE06": 1.6, "methods_agree_on_the_sign": "yes"}, "the polar phase's e33, in C/m²": {"r²SCAN+rVV10": 0.28, "r²SCAN": 0.23, "PBEsol": 0.26, "LDA": 0.37, "HSE06": 0.21, "methods_agree_on_the_sign": "yes"}, "the polar phase's d33 with its plane clamped, in pm/V": {"r²SCAN+rVV10": 0.68, "r²SCAN": 0.52, "PBEsol": 0.65, "LDA": 0.98, "HSE06": 0.42, "methods_agree_on_the_sign": "yes"}, "the tetragonal phase's mean static permittivity": {"r²SCAN+rVV10": -6.0, "r²SCAN": -35.5, "PBEsol": -9.0, "LDA": -6.7, "HSE06": -20.0, "methods_agree_on_the_sign": "yes"}, "the monoclinic phase's mean static permittivity": {"r²SCAN+rVV10": -0.1, "r²SCAN": -0.2, "PBEsol": -0.1, "LDA": -0.1, "HSE06": -0.2, "methods_agree_on_the_sign": "too close to tell"}}, "r²SCAN+rVV10_structure_of_the_polar_phase": {"cell_A": [[10.487, 0.0, 0.0], [0.0, 10.054, 0.0], [0.0, 0.0, 10.12]], "fractional_positions": {"Ga": "0.0007 0.9957 0.9922; 0.7753 0.5047 0.7333", "Hf": "0.9849 0.9920 0.4990; 0.0166 0.7650 0.2430; 0.9867 0.4931 0.4980; 0.0065 0.2564 0.7519; 0.7343 0.7567 0.5012; 0.7372 0.2645 0.5102; 0.5152 0.7514 0.7491; 0.5178 0.7530 0.2490; 0.4770 0.4902 0.0038; 0.4853 0.4912 0.5042; 0.5104 0.2585 0.7501; 0.2693 0.9902 0.2513; 0.2362 0.7575 0.0015; 0.2329 0.7585 0.5004; 0.2295 0.2533 0.0008", "Zr": "0.0132 0.7602 0.7524; 0.9799 0.4926 0.9962; 0.0166 0.2543 0.2505; 0.7650 0.9906 0.7527; 0.7583 0.9876 0.2572; 0.7367 0.7500 0.9883; 0.7671 0.4912 0.2540; 0.7279 0.2735 0.9851; 0.4901 0.9896 0.0022; 0.4853 0.9913 0.5039; 0.5212 0.2577 0.2561; 0.2645 0.9902 0.7547; 0.2600 0.4925 0.7503; 0.2645 0.4894 0.2539; 0.2343 0.2571 0.5038", "O": "0.8631 0.8531 0.8671; 0.8847 0.8578 0.6193; 0.8637 0.8518 0.3693; 0.8955 0.9013 0.1161; 0.9306 0.5948 0.8207; 0.8190 0.5910 0.5668; 0.9366 0.5918 0.3179; 0.8185 0.5937 0.0786; 0.8500 0.3729 0.8617; 0.8889 0.3574 0.6199; 0.8670 0.3556 0.3737; 0.8801 0.3428 0.1163; 0.9159 0.1059 0.8606; 0.8235 0.0972 0.5841; 0.9278 0.0912 0.3238; 0.6136 0.8866 0.8730; 0.6349 0.8934 0.6249; 0.6160 0.8917 0.3745; 0.6447 0.8813 0.1242; 0.6808 0.6464 0.8159; 0.5661 0.6615 0.5682; 0.6828 0.6569 0.3241; 0.5652 0.6550 0.0703; 0.5945 0.3782 0.8879; 0.6395 0.3996 0.6388; 0.6180 0.3928 0.3832; 0.6317 0.3949 0.1289; 0.6740 0.1539 0.8239; 0.5690 0.1626 0.5740; 0.6865 0.1574 0.3347; 0.6069 0.1367 0.0890; 0.3659 0.8537 0.8768; 0.3838 0.8534 0.6266; 0.3662 0.8539 0.3754; 0.3932 0.8561 0.1255; 0.4294 0.5885 0.8231; 0.3174 0.5902 0.5695; 0.4346 0.5870 0.3215; 0.3126 0.5887 0.0745; 0.3527 0.3561 0.8756; 0.3843 0.3574 0.6265; 0.3686 0.3538 0.3782; 0.3851 0.3494 0.1261; 0.4301 0.0924 0.8285; 0.3203 0.0911 0.5762; 0.4363 0.0890 0.3229; 0.3261 0.0928 0.0747; 0.1128 0.8977 0.8828; 0.1345 0.8944 0.6263; 0.1143 0.8943 0.3763; 0.1499 0.8831 0.1323; 0.1812 0.6612 0.8239; 0.0694 0.6580 0.5729; 0.1809 0.6599 0.3211; 0.0617 0.6626 0.0673; 0.1049 0.3878 0.8747; 0.1323 0.3917 0.6258; 0.1173 0.3921 0.3759; 0.1328 0.3897 0.1241; 0.1754 0.1564 0.8233; 0.0672 0.1545 0.5784; 0.1828 0.1553 0.3262; 0.0680 0.1457 0.0779"}}, "notes_on_the_results": {"doubts": ["In r²SCAN and HSE06 the tetragonal cell has distorted with the cell's own period, and only 57 to 69% of the Hf and Zr that could have eight bonds keep them. That can halve its permittivity. The other methods are in a less distorted form.", "The tetragonal phase's ions don't respond linearly to fields of ±1 MV/cm in r²SCAN+rVV10, so its linear values may hold only for much smaller ones."]}, "run_times": ["one phase's search with PET-MAD, and its r²SCAN+rVV10 relaxations in our DFT code, 3 runs (95 atoms): 739 to 1,021 s each on 4 vCPUs (AMD EPYC).", "one phase's search with PET-MAD, and its r²SCAN+rVV10 relaxations in our DFT code, 3 runs (95 atoms): 730 to 1,269 s each on 8 vCPUs (AMD EPYC).", "r²SCAN+rVV10 relaxations and responses to fields and strains, for 3 phases, in our DFT code (95 atoms): 2,745 s on 16 vCPUs (AMD EPYC).", "the phases relaxed again in r²SCAN, in our DFT code, with steps from PET-MAD (95 atoms): 146 s on 8 vCPUs (AMD EPYC).", "r²SCAN relaxations and responses to fields and strains, for 3 phases, in our DFT code (95 atoms): 1,216 s on 16 vCPUs (AMD EPYC).", "the phases relaxed again in PBEsol, in our DFT code, with steps from PET-MAD (95 atoms): 89 s on 8 vCPUs (AMD EPYC).", "PBEsol relaxations and responses to fields and strains, for 3 phases, in our DFT code (95 atoms): 998 s on 16 vCPUs (AMD EPYC).", "the phases relaxed again in LDA, in our DFT code, with steps from PET-MAD (95 atoms): 180 s on 8 vCPUs (AMD EPYC).", "LDA relaxations and responses to fields and strains, for 3 phases, in our DFT code (95 atoms): 802 s on 16 vCPUs (AMD EPYC).", "HSE06 relaxations and responses to fields and strains, for 3 phases, in our DFT code (95 atoms): 440 s on one H200."]}